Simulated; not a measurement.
{"material": "amorphous C₅₂H₄₈ at 1.716 g/cm³", "family": "covalent amorphous films", "design": {"base": "C", "second": "H", "second_percent": 48, "third": null, "third_percent": 0, "fourth": null, "fourth_percent": 0, "packing": 75}, "nominal_atomic_percent": {"C": 52.0, "H": 48.0}, "method": "One cell of this glass, which learned potentials quenched from the melt and DFT then relaxed. One cell's values scatter about the glass's. Springs hindered gas molecules from forming while it was hot, and where there is Si they also hinder any O from bonding to C or H. The density is an input. So fast a quench leaves far more dangling bonds than a real film has, and the composition may really crystallise or unmix. VASP then calculated the cells in r²SCAN+rVV10 at one k-point, without spin. A cell counts as relaxed if no force is over 0.15 eV/Å. A learned potential proposes how the ions follow a strain or a field, and directions in which it slides are pinned. That can leave one cell's modulus a fifth too high. The moduli are Voigt's averages, an upper bound. Neighbours are counted within 0.4 Å of the sum of their covalent radii but not across four-membered rings, and their means are over the atoms other than hydrogen. The mean bond length averages each kind of bond's median, and leaves out bonds to hydrogen. The formation energy is from the elements' crystals and molecules, whose runs had their own cutoff and k-meshes, with no correction. The electrons' responses are plain r²SCAN's. The spectrum is of independent electrons on a finer mesh, with the empty bands raised by HSE06's shift. The index is at 633 nm, from ε∞ in a finite field, with that spectrum's dispersion. A defect's absorption can pull a cell's index below √ε∞.", "check_against_measurements": {"summary": "Against measurements on deposited films, at their measured densities, this method's mean error, and its root-mean-square error in a change, were: Young's modulus 15% high and 31% (9 cases, and 4 with no value); index 31% high and 76% (10 cases, and 7 with no value); dielectric constant κ 4% low and 23% (13 cases, and 1 with no value). Over amorphous materials of all sorts, they were 1% high and 2% for 50 bond lengths, and 1% high and 13% for 53 coordination numbers. The index did no better than predicting no change. No formation energy or thermal conductivity was compared.", "properties": {"Young's modulus": {"bar": "missed, with an error in a change of 31%, against a bar of 22% and 143% for predicting no change", "least_change_taken_as_resolved": "37%"}, "dielectric constant κ": {"bar": "missed, with an error in a change of 23%, against a bar of 15% and 40% for predicting no change", "least_change_taken_as_resolved": "27%"}, "mean bond length": {"bar": "missed, with an error in a change of 2.7% among films, against a bar of 2% and 22% for predicting no change", "least_change_taken_as_resolved": "4%"}, "mean coordination number": {"bar": "missed, with an error in a change of 13% (15% among films), against a bar of 10% and 69% for predicting no change", "least_change_taken_as_resolved": "17%"}}, "failed": {"refractive index": "an error in a change of 76%, against a bar of 3.5% and 18% for predicting no change"}}, "atoms_in_the_cell": {"C": 78, "H": 72}, "density_g_per_cm3": 1.716, "youngs_modulus_gpa": 90.725, "mean_coordination": 3.462, "mean_bond_length_angstrom": 1.481, "formation_energy_ev_per_atom": 0.066, "pressure_gpa": 5.755, "bulk_modulus_gpa": 70.49, "shear_modulus_gpa": 35.288, "hse06_gap_between_levels_at_gamma_ev": 0.4, "failures": ["It gave no response to a field. Its gap in r²SCAN is under 0.25 eV, which is too narrow for a finite field."], "structure_from_the_learned_potential": {"cubic_cell_side_angstrom": 9.922, "positions_angstrom": {"C": [[3.83, 8.492, 5.782], [9.271, 1.381, 8.354], [7.136, 3.938, 6.135], [5.195, 5.775, 9.913], [2.522, 7.553, 2.319], [7.173, 6.744, 8.692], [4.558, 2.836, 3.712], [4.158, 4.062, 3.189], [9.724, 2.305, 9.436], [3.973, 1.41, 0.752], [1.203, 6.943, 6.886], [4.326, 3.636, 7.146], [6.591, 4.815, 7.188], [2.82, 0.674, 6.765], [1.577, 8.415, 7.233], [8.704, 3.272, 0.217], [1.596, 3.893, 2.631], [9.095, 7.74, 4.475], [8.382, 3.467, 6.237], [2.525, 4.702, 0.09], [6.575, 1.438, 4.517], [7.493, 5.754, 7.706], [7.052, 7.08, 3.38], [5.118, 8.694, 6.606], [0.967, 3.661, 3.934], [5.045, 6.235, 2.384], [6.86, 6.117, 4.437], [0.004, 6.494, 7.645], [5.207, 4.619, 7.577], [4.466, 5.457, 8.6], [9.372, 6.471, 3.648], [1.604, 3.968, 5.09], [8.766, 3.201, 2.795], [7.814, 8.329, 3.845], [0.51, 0.785, 7.631], [8.823, 5.944, 7.111], [8.505, 0.303, 2.052], [8.29, 6.545, 2.56], [5.803, 7.356, 2.602], [7.254, 2.835, 0.262], [5.235, 0.17, 7.17], [9.343, 3.491, 1.554], [9.453, 7.572, 0.599], [6.813, 8.988, 4.724], [6.053, 5.044, 4.253], [3.399, 7.457, 1.072], [8.317, 8.845, 2.502], [1.385, 3.935, 0.196], [2.938, 4.328, 2.421], [4.215, 6.138, 1.166], [1.469, 0.728, 3.67], [3.943, 0.596, 7.784], [5.117, 5.094, 3.205], [3.068, 3.648, 7.896], [7.986, 1.378, 5.099], [3.201, 5.066, 1.268], [1.678, 1.441, 7.402], [5.442, 8.718, 2.017], [5.834, 2.67, 4.342], [6.253, 6.774, 9.659], [1.015, 3.088, 9.082], [1.969, 9.857, 0.425], [3.713, 7.033, 5.396], [0.316, 9.28, 7.247], [6.378, 0.248, 8.143], [4.245, 8.726, 0.977], [2.52, 9.148, 6.271], [8.649, 7.758, 1.798], [3.325, 0.06, 1.116], [6.365, 8.367, 5.829], [6.341, 3.827, 4.919], [3.222, 4.694, 8.811], [1.917, 2.767, 8.031], [8.96, 2.562, 5.218], [9.502, 3.189, 3.95], [5.189, 9.871, 3.035], [0.77, 3.816, 1.49], [6.15, 0.208, 4.118]], "H": [[4.087, 1.551, 8.263], [6.717, 3.381, 1.039], [0.136, 1.646, 0.319], [0.548, 7.273, 0.851], [7.82, 7.608, 8.65], [0.435, 6.473, 3.2], [9.296, 5.556, 4.225], [3.659, 9.811, 8.56], [4.56, 2.911, 6.388], [6.162, 9.645, 9.074], [1.108, 3.878, 6.04], [1.255, 9.646, 3.322], [8.703, 0.572, 8.804], [1.173, 0.216, 1.111], [1.351, 1.439, 2.86], [7.137, 1.779, 0.479], [6.759, 3.047, 9.238], [9.839, 2.122, 5.694], [8.12, 5.637, 1.99], [8.508, 0.603, 4.546], [3.09, 7.973, 3.144], [1.053, 6.814, 5.817], [5.452, 0.852, 6.348], [2.04, 6.302, 7.163], [9.486, 8.846, 7.907], [5.091, 8.011, 7.461], [1.73, 8.862, 0.085], [8.573, 1.87, 7.676], [1.9, 0.586, 9.492], [4.967, 1.299, 0.32], [3.196, 1.253, 5.911], [9.908, 8.456, 4.392], [2.003, 8.401, 8.236], [9.019, 6.733, 0.075], [4.546, 6.786, 4.756], [9.783, 9.235, 6.254], [7.599, 0.883, 2.206], [8.939, 7.546, 5.526], [8.739, 0.307, 0.99], [0.811, 0.983, 4.491], [9.507, 8.437, 9.866], [9.296, 0.835, 2.568], [4.063, 2.073, 1.604], [0.085, 6.659, 8.7], [3.074, 0.111, 2.164], [1.924, 9.217, 5.362], [5.136, 0.852, 2.446], [6.952, 7.562, 6.242], [7.265, 9.711, 7.714], [7.575, 6.073, 5.225], [6.318, 9.072, 1.465], [2.803, 6.806, 4.851], [6.598, 1.281, 8.38], [2.778, 7.372, 0.178], [4.689, 8.747, 9.904], [3.767, 6.362, 6.247], [5.648, 4.836, 0.318], [8.948, 5.643, 6.083], [8.972, 3.697, 7.113], [1.656, 8.184, 2.162], [4.024, 9.027, 4.861], [3.367, 1.949, 0.032], [7.732, 2.897, 2.835], [3.891, 1.994, 3.626], [7.908, 0.982, 6.112], [2.611, 4.347, 5.094], [8.741, 4.217, 9.58], [2.174, 6.58, 2.641], [6.313, 7.627, 0.378], [4.219, 6.429, 8.147], [2.488, 0.775, 4.036], [4.195, 9.722, 3.449]]}}, "structure_relaxed_by_dft": {"cubic_cell_side_angstrom": 9.922, "positions_angstrom": {"C": [[3.832, 8.508, 5.803], [9.255, 1.376, 8.363], [7.134, 3.924, 6.134], [5.197, 5.775, 9.91], [2.516, 7.581, 2.302], [7.169, 6.752, 8.668], [4.521, 2.844, 3.738], [4.148, 4.079, 3.189], [9.705, 2.311, 9.443], [3.993, 1.438, 0.749], [1.212, 6.934, 6.887], [4.308, 3.635, 7.152], [6.587, 4.805, 7.178], [2.812, 0.675, 6.786], [1.567, 8.409, 7.25], [8.682, 3.277, 0.205], [1.582, 3.906, 2.621], [9.118, 7.741, 4.485], [8.384, 3.461, 6.234], [2.502, 4.746, 0.09], [6.56, 1.429, 4.514], [7.486, 5.745, 7.684], [7.082, 7.08, 3.373], [5.12, 8.707, 6.624], [0.973, 3.642, 3.921], [5.062, 6.251, 2.366], [6.889, 6.091, 4.427], [0.007, 6.487, 7.639], [5.197, 4.613, 7.575], [4.471, 5.454, 8.604], [9.405, 6.472, 3.66], [1.635, 3.949, 5.081], [8.766, 3.178, 2.789], [7.834, 8.323, 3.846], [0.496, 0.781, 7.634], [8.829, 5.932, 7.104], [8.529, 0.299, 2.03], [8.316, 6.536, 2.565], [5.83, 7.361, 2.574], [7.235, 2.827, 0.266], [5.237, 0.18, 7.2], [9.323, 3.499, 1.553], [9.472, 7.545, 0.59], [6.821, 8.987, 4.724], [6.07, 5.026, 4.234], [3.398, 7.477, 1.057], [8.342, 8.841, 2.494], [1.355, 3.974, 0.187], [2.932, 4.348, 2.416], [4.214, 6.162, 1.159], [1.469, 0.698, 3.673], [3.938, 0.604, 7.808], [5.127, 5.089, 3.181], [3.046, 3.658, 7.906], [7.978, 1.364, 5.115], [3.192, 5.09, 1.268], [1.658, 1.442, 7.405], [5.456, 8.738, 1.99], [5.815, 2.655, 4.351], [6.264, 6.774, 9.651], [1.001, 3.099, 9.084], [1.965, 9.893, 0.434], [3.725, 7.054, 5.383], [0.299, 9.269, 7.257], [6.387, 0.239, 8.172], [4.251, 8.745, 0.957], [2.514, 9.148, 6.296], [8.678, 7.75, 1.794], [3.334, 0.084, 1.104], [6.368, 8.38, 5.837], [6.329, 3.814, 4.919], [3.209, 4.707, 8.817], [1.897, 2.774, 8.039], [8.967, 2.546, 5.22], [9.517, 3.163, 3.945], [5.166, 9.853, 3.041], [0.748, 3.851, 1.481], [6.141, 0.199, 4.113]], "H": [[4.077, 1.566, 8.283], [6.702, 3.369, 1.056], [0.121, 1.665, 0.34], [0.572, 7.235, 0.836], [7.819, 7.617, 8.614], [0.469, 6.475, 3.207], [9.339, 5.561, 4.25], [3.653, 9.819, 8.588], [4.522, 2.911, 6.382], [6.178, 9.629, 9.106], [1.154, 3.837, 6.042], [1.288, 9.613, 3.313], [8.687, 0.566, 8.82], [1.184, 0.278, 1.132], [1.368, 1.41, 2.858], [7.13, 1.767, 0.482], [6.721, 3.038, 9.249], [9.839, 2.097, 5.706], [8.152, 5.622, 1.994], [8.501, 0.584, 4.561], [3.088, 7.994, 3.131], [1.069, 6.804, 5.814], [5.455, 0.873, 6.385], [2.054, 6.294, 7.168], [9.472, 8.839, 7.926], [5.095, 8.02, 7.482], [1.706, 8.892, 0.116], [8.557, 1.86, 7.677], [1.893, 0.608, 9.488], [4.975, 1.322, 0.29], [3.184, 1.248, 5.92], [0.008, 8.465, 4.417], [1.984, 8.391, 8.262], [9.023, 6.706, 0.072], [4.567, 6.826, 4.743], [9.758, 9.22, 6.266], [7.622, 0.883, 2.178], [8.958, 7.526, 5.536], [8.76, 0.289, 0.964], [0.766, 0.935, 4.466], [9.525, 8.41, 9.849], [9.322, 0.838, 2.542], [4.117, 2.078, 1.618], [0.071, 6.68, 8.692], [3.093, 0.13, 2.157], [1.921, 9.212, 5.38], [5.093, 0.848, 2.471], [6.945, 7.55, 6.225], [7.264, 9.694, 7.723], [7.627, 6.035, 5.196], [6.324, 9.113, 1.437], [2.813, 6.834, 4.832], [6.624, 1.27, 8.411], [2.775, 7.39, 0.158], [4.692, 8.757, 9.88], [3.778, 6.367, 6.227], [5.651, 4.841, 0.343], [8.96, 5.604, 6.079], [8.965, 3.678, 7.121], [1.654, 8.221, 2.138], [4.016, 9.075, 4.895], [3.37, 2.005, 0.061], [7.734, 2.858, 2.835], [3.836, 2.013, 3.658], [7.9, 0.976, 6.134], [2.615, 4.405, 5.077], [8.714, 4.228, 9.571], [2.155, 6.609, 2.622], [6.344, 7.618, 0.388], [4.222, 6.423, 8.136], [2.469, 0.768, 4.088], [4.176, 9.662, 3.449]]}}, "run_times": ["melt and quenches on learned NEPs in LAMMPS, and an anneal on PET-MAD-S 1.6, 6 runs (150 atoms): 9,302 to 12,855 s each on 4 vCPUs (AMD EPYC).", "r²SCAN+rVV10 relaxation in VASP, 4 runs (150 atoms): 859 to 1,736 s each on 16 vCPUs (AMD EPYC, Intel Xeon).", "a step, with no result, 3 runs: 42 to 99 s each on 16 vCPUs (AMD EPYC, Intel Xeon).", "r²SCAN+rVV10 elastic constants in VASP, 4 runs (150 atoms): 851 to 2,537 s each on 16 vCPUs (AMD EPYC).", "HSE06 levels in VASP, 3 runs (150 atoms): 113 to 776 s each on 16 vCPUs (AMD EPYC, Intel Xeon).", "r²SCAN optical spectrum in VASP, 3 runs (150 atoms): 372 to 754 s each on 16 vCPUs (AMD EPYC, Intel Xeon)."]}